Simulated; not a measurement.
{"formula": "BaCeO3", "space_group": "Pm-3m", "property": "effective masses", "method": {"name": "r²SCAN without spin–orbit coupling or phonons, as the bare bands' conductivity masses, averaged over each edge's carriers at 300 K", "program": "The DFT code and BoltzTraP2 26.3.1"}, "notes": ["The distance to the next band is the least at one k-point, among the states within 0.1 eV of the edge.", "Spin–orbit coupling splits a degenerate valence top, and in our tests on nine cubic crystals made the holes' density-of-states mass 1.8 times lighter.", "Values are capped at 50 mₑ. A heavier mass is only rough, and the interpolation's noise can make it far too light.", "The remaining notes are on the crystal's structure and ground state.", "The gap in r²SCAN is typically 20 to 30% too narrow, by our tests."], "caution": "Some of these results are doubtful; see the notes after them.", "values": {"electron_mass_mₑ": "over 50", "electron_density_of_states_mass_mₑ": 47, "effective_density_of_conduction_states_at_300_K_per_cm3": 8.1e+21, "conduction_bottom_at": "X", "distance_to_the_next_conduction_band_eV": 0.15, "hole_mass_mₑ": 1.0, "hole_density_of_states_mass_mₑ": 4.5, "effective_density_of_valence_states_at_300_K_per_cm3": 2.4e+20, "valence_top_at": "Γ", "distance_to_the_next_valence_band_eV": 0.0}, "structure": {"cell": {"a": 4.444}, "sites": [["Ba", "1a", 0, 0, 0], ["Ce", "1b", 0.5, 0.5, 0.5], ["O", "3c", 0, 0.5, 0.5]], "relaxed_in": "r²SCAN", "starting_structure": "a calculated one from the Materials Project"}, "ground_state": {"method": "r²SCAN", "program": "dft", "energy_above_hull_meV_per_atom": 48, "magnetic_order": "none"}, "notes_on_the_results": {"notes": ["Electrons, whose edge lies at X: 100 mₑ in all directions. Their density-of-states mass, with all bands and valleys, is 47.0 mₑ. At the edge's own wavevector, the next band lies 0.35 eV higher. Among the states within 0.1 eV of the edge, that vertical distance falls to about 0.15 eV.", "Three bands meet at the valence top, to within 5 meV.", "HSE06 puts the conduction bottom at R, so the electrons' masses may differ from these.", "With spin–orbit coupling the conduction bottom is at R, so the electrons' masses may differ from these.", "The conduction band may be cerium's 4f, which r²SCAN misplaces.", "The remaining notes are on the crystal's structure and ground state.", "The crystal lies 48 meV per atom above another structure of this formula, a measured one (COD 2106625) in space group Pnma."], "on_the_method": {"known_error": "We have no test on bands as narrow as its electrons', whose masses depend strongly on the functional, and whose real carriers often hop as small polarons."}}, "run_times": {"this_property": ["r²SCAN single point with band energies, 6 runs (5 atoms, 5×5×5 k-mesh): from 6 s (bands at 250 k-points) to 12 s (bands at 320 k-points) on 4 vCPUs (AMD EPYC), summing to 51 s.", "BoltzTraP2, band interpolation and Boltzmann transport (5 atoms, 10 bands, 663 irreducible k-points): 33 s on 4 vCPUs (AMD EPYC).", "Together these used 5.6 vCPU-minutes."]}}